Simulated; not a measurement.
{"formula": "MnWO3", "space_group": "R-3", "property": "surface energy and band edges", "of": {"face": "(0 0 0 1)", "termination": "Mn, with 3 O at 0.84 Å beneath it as cut"}, "method": {"name": "r²SCAN+U (U = 1.7 eV on Mn and 3 eV on W) on a slab", "program": "dft", "known_error": "Magnets with a gap are untested, and on ten faces of other crystals ionisation energies were on average 0.8 eV too low in r²SCAN and 0.4 eV off in HSE06, and up to 1.7 and 1.1 too low. No slab in those tests had a U."}, "notes": ["Those differ slightly, which adds to the error of any difference between the runs, and can by itself fail a check.", "The slab was started in the crystal's magnetic order, and no other was tried at the face.", "The moments are sizes, for each element's outermost atoms, however deep those lie. Each is within a sphere whose radius is about 0.4 of its atom's shortest bond, so a change in that bond at the face changes the value by that alone.", "The cut breaks 24.9 Mn–O (2.35 Å) bonds per nm², for the two new faces together.", "In the slab's middle, the orbitals that have a U started from the crystal's own filling. Near its faces they went on from a thinner slab's, which had started from that too. The free atoms were slightly shaken. The outer ions' other fillings weren't searched, and one may lie lower.", "The slab is bare and stoichiometric. A learned potential (PET-OMat) chose its cut and starting positions, from which r²SCAN+U relaxed it, with its middle held. A reconstruction may have been missed.", "The values leave out spin–orbit coupling.", "The remaining notes are on the crystal's structure and ground state.", "The gap in r²SCAN+U may be too narrow, but a U on Mo or W can also open a gap in a crystal that is really a metal.", "The magnetic orders were compared without spin–orbit coupling, which is strong on W, and can change which is lowest.", "r²SCAN+U can choose the wrong magnetic order, or give one to a crystal that really has none."], "caution": "The crystal's structure or ground state is in some doubt; see the notes after the results.", "values": {"surface_energy_J_per_m2": 0.72, "ionisation_energy_eV": 3.58, "electron_affinity_eV": 2.34, "gap_at_face_eV": 1.25, "tensile_surface_stress_averaged_over_directions_N_per_m": -1.1, "outer_atoms_move_out_from_slab_middle_A": {"Mn": -0.41}, "moment_within_spheres_of_topmost_atoms_μB": {"Mn": 3.85, "W": 0.9}, "their_moment_within_spheres_in_the_crystal_μB": {"Mn": 4.11, "W": 0.92}}, "structure": {"cell": {"a": 5.274, "c": 14.649}, "sites": [["Mn", "6c", 0, 0, 0.1366], ["W", "6c", 0, 0, 0.3445], ["O", "18f", 0.015, 0.3105, 0.2543]], "relaxed_in": "r²SCAN+U (U = 1.7 eV on Mn and 3 eV on W)", "starting_structure": "a calculated one from the Open Quantum Materials Database", "slab": {"atoms": 50, "thickness_A": 24.4, "surface_cell": {"a": 5.27, "b": 5.27, "gamma": 120.0}}}, "ground_state": {"method": "r²SCAN+U", "program": "dft", "energy_above_hull_meV_per_atom": 140, "magnetic_order": "ferrimagnetic"}, "notes_on_the_results": {"notes": ["A calculation of the band edges in HSE06 failed, since the slab lost much of its gap in one of its runs.", "The remaining notes are on the crystal's structure and ground state.", "The lowest calculated mixture of competing phases rests on the fitted energy of W, with which that metal's compounds are usually off by 0.1 eV for each of its atoms, and seldom by over 0.3. Alloys and other metal-rich compounds of W are left out in r²SCAN+U, and one of them might lower the mixture.", "A U works against bonds between atoms of Mo or W, and favours moments in their place. In this crystal, atoms of Mo or W have moments, and their polyhedra share edges or faces. Not all such neighbours really bond. But if these do, their moments, their couplings and the gap may be false, and a form with shorter bonds may be more stable. An oxide may also seem much more stable than it is: of 36 with such moments, the U lowered the energy above the hull in 28, and by over 100 meV per atom in 11."]}, "run_times": {"this_property": ["The learned potential PET-OMat, first guess at the structure, which DFT may not use (10 atoms): 9 s on 4 vCPUs (AMD EPYC).", "The learned potential PET-OMat, screening and relaxations of candidate slabs, 3 runs (at most 96 atoms): from 84 s (1 face) to 4.4 min (14 faces) on 16 vCPUs, summing to 7.4 min.", "r²SCAN+U relaxation in a fixed cell, 7 runs (spin-polarised): from 15 s (10 atoms, 80 k-points, 5 steps) to 2.9 min (50 atoms, 16 k-points, cell with vacuum, 6 steps) on 16 vCPUs (AMD EPYC), summing to 8.8 min.", "r²SCAN+U single point, 3 runs (10 atoms, spin-polarised): from 18 s (108 k-points) to 19 s (96 k-points) on 4 vCPUs (AMD EPYC), summing to 56 s.", "r²SCAN+U single point, 5 runs (spin-polarised, cell with vacuum): from 15 s (30 atoms, 9 k-points) to 51 s (50 atoms, 16 k-points) on 16 vCPUs (AMD EPYC), summing to 2.9 min.", "r²SCAN+U single point with band energies (50 atoms, 16 k-points, bands at 38 k-points, spin-polarised, cell with vacuum): 2.5 min on 16 vCPUs (AMD EPYC).", "r²SCAN+U single point with band energies (10 atoms, 4×4×4 k-mesh, bands at 1 k-point, spin-polarised): 11 s on 4 vCPUs (AMD EPYC).", "HSE06 single point with band energies (10 atoms, 4×4×4 k-mesh, bands at 1 k-point, spin-polarised): 25 s on 16 vCPUs (AMD EPYC).", "PBEsol+U single point, 2 runs (10 atoms, 25 k-points, spin-polarised): 5 s each on 4 vCPUs (AMD EPYC).", "PBEsol+U search for the lowest filling of the orbitals (10 atoms, 25 k-points, spin-polarised, light settings): 23 s on 4 vCPUs (AMD EPYC).", "HSE06 single point with band energies (10 atoms, 4×4×4 k-mesh, bands at 1 k-point, spin-polarised): 41 s on 16 vCPUs (AMD EPYC).", "HSE06 single point (30 atoms, 9 k-points, spin-polarised, cell with vacuum): 16 min on 16 vCPUs (AMD EPYC).", "Together these used 11 vCPU-hours.", "These runs were for 3 cuts of its faces together."]}}